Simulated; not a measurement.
{"formula": "HfTaMoO6", "space_group": "P-31c", "property": "band gap and magnetic moments under pressure", "method": {"name": "r²SCAN+U (U = 2.7 eV on Mo), from cells of slightly less and more volume with the shape and atoms relaxed, at 0 K", "program": "dft", "known_error": "In our tests of r²SCAN on nine mostly stiff crystals without moments, the gap's dE/d ln V was on average 1.0 eV from the measured one and its dE/dP 7 meV per GPa, though a soft crystal's error per GPa can be many times that, and those tests say nothing of a magnet's slopes."}, "notes": ["The slopes leave out spin–orbit coupling, which can change them.", "The remaining notes are on the crystal's structure and ground state.", "The gap in r²SCAN+U may be too narrow, but a U on Mo or W can also open a gap in a crystal that is really a metal.", "r²SCAN+U can choose the wrong magnetic order, or give one to a crystal that really has none."], "values": {"gap_slope_with_pressure_meV_per_GPa": -12.7, "gap_slope_with_log_volume_eV": 2.22, "least_direct_gap_slope_with_log_volume_eV": 1.92, "log_moment_slope_with_log_volume": 0.21, "hydrostatic_bulk_modulus_GPa": 176}, "structure": {"cell": {"a": 5.299, "c": 8.931}, "sites": [["Hf", "2c", "1/3", "2/3", 0.25], ["Ta", "2d", "2/3", "1/3", 0.25], ["Mo", "2b", 0, 0, 0], ["O", "12i", 0.0133, 0.3513, 0.6314]], "relaxed_in": "r²SCAN+U (U = 2.7 eV on Mo)", "starting_structure": "a calculated one from the Alexandria database"}, "ground_state": {"method": "r²SCAN+U", "program": "dft", "energy_above_hull_meV_per_atom": 101, "band_gap_eV": 2.95, "band_gap_with_spin_orbit_eV": 2.9, "magnetic_order": "antiferromagnetic"}, "notes_on_the_results": {"notes": ["With 2% less and more volume (steps of 0.02 in ln V), and the shape and atoms relaxed, in the same magnetic order, the pressure changes by +3.66 and −3.37 GPa, which is a bulk modulus of 176 GPa. Each 1% of volume changes a by 0.16% and c by 0.68%.", "The r²SCAN+U gap changes by −46 meV when squeezed and by +43 meV when stretched, so dE/d ln V is 2.22 eV and dE/dP is −12.7 meV per GPa.", "The least direct gap changes by −40 meV when squeezed and by +36 meV when stretched, so its dE/d ln V is 1.92 eV and its dE/dP is −10.9 meV per GPa.", "The integral of the spin density's size, which is 0.34 μB per atom, changes by −0.42% when squeezed and by +0.42% when stretched, so d ln m/d ln V is 0.21."]}, "run_times": {"this_property": ["r²SCAN+U relaxation in a fixed cell, 5 runs (18 atoms, 245 k-points, spin-polarised): from 17 s (1 step) to 33 s (4 steps) on 16 vCPUs (AMD EPYC), summing to 2.1 min.", "r²SCAN+U single point with band energies, 3 runs (18 atoms, 245 k-points, bands at 35 k-points, spin-polarised): 16 to 18 s each on 16 vCPUs (AMD EPYC), summing to 50 s.", "Together these used 47 vCPU-minutes."]}}